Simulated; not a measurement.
{"material": "amorphous Sb₁₉S₈₁", "nominal_atomic_percent": {"S": 81.0, "Sb": 19.0}, "how_its_cells_were_made": "A learned potential (a NEP) cooled 6 melts of about 100 atoms (starting temperature 1200 K) at 0.7 K/ps, under 0.3 GPa, and another, PET-MAD, annealed them. VASP, in r²SCAN+rVV10 without spin, then relaxed each glass's atoms and volume at 0 K. The melts were cooled under a load, which was chosen to bring six trial glasses near their measured densities. So fast a quench leaves more disorder than a real glass has, and the composition may really crystallise or unmix.", "cell": "Number 3 of 6. One cell's values scatter about the glass's.", "atoms_in_the_cell": {"S": 83, "Sb": 20}, "structure": {"method": "A learned potential's quench, last relaxed in r²SCAN+rVV10 by our DFT code.", "cubic_cell_side_angstrom": 14.163, "positions_angstrom": {"S": [[5.41, 3.43, 6.54], [10.79, 6.05, 7.57], [11.89, 7.44, 0.97], [1.76, 11.03, 7.3], [11.71, 9.51, 9.5], [4.51, 13.47, 13.11], [12.24, 12.14, 2.83], [13.04, 9.9, 11.08], [1.18, 12.98, 0.48], [9.83, 0.05, 9.73], [7.87, 6.26, 9.49], [7.4, 0.13, 11.84], [9.09, 5.09, 2.06], [9.71, 4.82, 4.02], [3.91, 13.76, 2.43], [13.16, 14.1, 5.74], [3.77, 9.36, 4.61], [2.58, 0.25, 5.73], [7.17, 2.3, 2.63], [7.41, 2.59, 8.96], [5.99, 0.89, 12.92], [3.17, 6.19, 7.27], [5.33, 2.44, 1.7], [9.38, 13.68, 0.75], [5.97, 4.92, 13.1], [3.99, 6.12, 5.43], [7.07, 7.25, 4.09], [10.68, 2.25, 7.06], [10.17, 8.24, 3.67], [14.04, 9.44, 5.37], [0.61, 5.15, 1.79], [12.2, 11.92, 0.83], [5.0, 12.74, 3.79], [3.02, 5.72, 10.84], [7.53, 10.76, 4.75], [11.28, 4.31, 13.93], [14.07, 11.43, 0.06], [4.43, 0.81, 8.35], [8.63, 9.46, 10.88], [10.32, 8.24, 10.06], [4.21, 4.08, 5.03], [12.97, 6.4, 11.69], [1.36, 11.74, 3.87], [12.61, 12.2, 8.46], [9.82, 0.86, 4.04], [5.71, 9.92, 1.35], [8.64, 5.92, 11.4], [5.13, 10.07, 7.92], [8.63, 11.43, 8.31], [3.94, 1.62, 2.95], [13.31, 1.22, 9.53], [4.15, 2.82, 8.1], [8.96, 8.78, 0.31], [13.47, 7.88, 6.52], [7.77, 4.32, 12.31], [13.41, 6.44, 9.69], [10.84, 8.46, 13.68], [0.1, 4.98, 12.43], [2.93, 2.87, 12.91], [0.75, 2.23, 10.29], [12.69, 3.4, 4.27], [5.25, 11.92, 7.08], [10.78, 10.7, 5.91], [1.16, 12.52, 10.77], [2.37, 8.98, 10.22], [9.11, 11.29, 10.37], [11.75, 5.19, 3.99], [12.31, 5.06, 8.59], [3.77, 6.82, 1.94], [8.36, 12.04, 0.07], [5.22, 11.97, 12.11], [8.94, 10.48, 1.42], [0.62, 0.49, 13.61], [1.24, 8.16, 13.88], [0.26, 6.21, 5.62], [4.84, 8.36, 12.71], [3.75, 10.5, 1.27], [13.13, 8.74, 1.91], [9.8, 3.53, 0.94], [8.98, 5.21, 8.07], [1.27, 5.29, 7.09], [7.74, 14.12, 6.55], [12.58, 2.26, 2.57]], "Sb": [[6.01, 9.24, 3.72], [2.32, 8.59, 2.38], [2.13, 5.81, 14.11], [8.57, 2.17, 5.73], [8.98, 8.95, 5.68], [7.96, 14.09, 2.76], [12.0, 9.81, 3.91], [3.22, 12.02, 5.47], [4.46, 7.63, 10.4], [6.88, 0.21, 8.98], [10.18, 13.26, 7.43], [4.55, 3.81, 11.36], [13.55, 3.43, 0.52], [2.17, 0.69, 11.65], [0.8, 14.14, 4.04], [3.29, 11.18, 9.23], [2.85, 9.75, 12.87], [0.27, 13.79, 7.83], [9.86, 2.5, 9.37], [12.88, 12.38, 10.94]]}}, "density": {"method": "The volume that VASP's r²SCAN+rVV10 gave after the learned potential's quench.", "known_error": "It was about 4% under the measured density in 32 chalcogenide glasses and films.", "g_per_cm3": 2.98}, "thermal_conductivity": {"method": "Calculated by the harmonic theory of Allen and Feldman, in r²SCAN+rVV10 without spin, by our plane-wave PAW DFT code. That relaxed the cell's atoms again at its volume, to 0.003 eV/Å, and found its force constants by perturbation theory, at 300 eV and Γ. They were interpolated to 4×4×4 wavevectors. The long-ranged forces of the Born charges are left out in this cell, where the filled and empty levels at that k-point, which may be a defect's, lie within 0.5 eV, and the levels there are smeared by 0.05 eV. A mode's diffusivity sums its couplings to the others by the heat flux, and we gave that sum's delta function a Gaussian's standard deviation of 0.53 meV, which is four spacings of the lower half of the modes. The modes have Bose–Einstein statistics, and the structure is frozen at every temperature. Anharmonicity, the long free paths of sound waves, any electrons' heat and a film's interfaces are left out.", "known_error": "It usually reads low, and it failed its check on changes. For about 35 chalcogenide glasses and films at room temperature, it gave a median of about 0.75 of the measured value, and 0.6 to 1.15 for eight in ten. Most bulk selenides read about 0.7, as did Ge₂Sb₂Te₅, the best-measured film, while one laboratory's films and two Te-rich glasses mostly read high. It followed the changes among bulk Ge–Ga–Se glasses, but among like tellurides it did worse than assuming none. Other temperatures are unchecked, and many such glasses soften or crystallise below 600 K.", "cautions": ["Some of these results are doubtful; see the notes after them."], "at_300_k_w_per_m_k": 0.16, "along_x_y_and_z_at_300_k_w_per_m_k": [0.164, 0.15, 0.167], "by_temperature_w_per_m_k": {"100 K": 0.142, "150 K": 0.152, "200 K": 0.157, "250 K": 0.159, "300 K": 0.16, "400 K": 0.162, "500 K": 0.163, "600 K": 0.163}, "notes_on_the_results": {"cautions": ["In this cell, some interpolated modes away from Γ are imaginary, and are left out."]}}, "run_times": ["r²SCAN+rVV10 relaxation, perturbation theory and Allen–Feldman sums in our DFT code (103 atoms): 597 s on 16 vCPUs (AMD EPYC)."]}